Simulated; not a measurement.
{"formula": "C9H12N2O4", "space_group": "P2_1", "property": "band gap", "method": {"name": "HSE06, without phonons or spin–orbit coupling, but for the values that name the coupling", "program": "dft", "known_error": ""}, "notes": ["HSE06's band edges were sought on its k-mesh, at points where the ground state's bands lie at or near their edges, and where its own levels pointed to a narrower gap. So a place that symmetry doesn't fix is usually taken from those bands, and is only rough.", "Coordinates of k are in the reciprocal axes of the conventional cell."], "structure": {"cell": {"a": 6.053, "b": 5.331, "c": 14.367, "beta": 93.22}, "sites": [["C", "2a", 0.0133, 0, 0.0886], ["C", "2a", 0.0307, 0.2508, 0.7579], ["C", "2a", 0.0376, 0.586, 0.6407], ["C", "2a", 0.0562, 0.7711, 0.1473], ["C", "2a", 0.1355, 0.7851, 0.5972], ["C", "2a", 0.1498, 0.4584, 0.7143], ["C", "2a", 0.3483, 0.8559, 0.628], ["C", "2a", 0.3643, 0.5323, 0.7432], ["C", "2a", 0.4646, 0.732, 0.7003], ["H", "2a", 0.029, 0.9555, 0.0148], ["H", "2a", 0.0723, 0.6406, 0.2908], ["H", "2a", 0.0488, 0.8842, 0.5405], ["H", "2a", 0.0824, 0.9302, 0.8335], ["H", "2a", 0.1274, 0.0265, 0.3831], ["H", "2a", 0.1566, 0.5655, 0.9042], ["H", "2a", 0.2113, 0.6751, 0.1371], ["H", "2a", 0.2738, 0.2039, 0.0707], ["H", "2a", 0.345, 0.1522, 0.9192], ["H", "2a", 0.3695, 0.2895, 0.2773], ["H", "2a", 0.455, 0.4318, 0.7987], ["H", "2a", 0.4922, -0.0016, 0.9922], ["O", "2a", 0.1625, 0.1945, 0.1176], ["O", "2a", 0.3414, 0.1832, 0.5232], ["O", "2a", 0.3571, 0.6218, 0.3923], ["O", "2a", 0.4462, 0.1697, 0.9767], ["N", "2a", 0.1357, 0.1112, 0.8368], ["N", "2a", 0.4514, 0.0673, 0.5831]], "relaxed_in": "r²SCAN+rVV10", "starting_structure": "a measured one from the Crystallography Open Database"}, "values": {"band_gap_eV": 3.8, "gap_type": "indirect", "valence_top_at": "zone-boundary point k = (0.5, 0, −0.5)", "conduction_bottom_at": "zone-boundary point k = (0.5, 0.5, −0.5)", "least_direct_gap_eV": 3.88, "least_direct_gap_at": "near k = (0.5, 0.44, −0.5)", "band_gap_with_spin_orbit_eV": 3.8}, "ground_state": {"method": "r²SCAN+rVV10", "program": "dft", "energy_above_hull_meV_per_atom": 333, "band_gap_eV": 2.96, "magnetic_order": "none"}, "notes_on_the_results": {"notes": ["Spin–orbit coupling doesn't change the gap in r²SCAN on this structure, and so is taken not to change HSE06's.", "The remaining notes are on the crystal's structure and ground state.", "Its volume ends 8% smaller than in the measured structure from which it began. The calculation leaves out thermal and zero-point expansion."]}, "run_times": {"this_property": ["HSE06 single point with band energies (54 atoms, 30 k-points, bands at 8 k-points): 40 s on 32 vCPUs (AMD EPYC).", "r²SCAN single point, 2 runs (54 atoms): 10 s (80 k-points) and 11 s (24 k-points) on 16 vCPUs.", "r²SCAN single point with band energies, 3 runs (54 atoms, 24 k-points): from 16 s (bands at 25 k-points) to 19 s (bands at 57 k-points) on 16 vCPUs (AMD EPYC), summing to 54 s.", "r²SCAN+SOC single point with band energies (54 atoms, 24 k-points, with a search for the band edges over many further k-points): 82 s on 16 vCPUs (AMD EPYC).", "Together these used 63 vCPU-minutes.", "Of these, the runs added for a study of the band edges with spin–orbit coupling (methods run: r²SCAN, r²SCAN+SOC) used 42 vCPU-minutes.", "A calculation may also rest on runs that weren't added for it."]}}